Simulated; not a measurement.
{"title": "Selective deposition: binding and first reactions of HfCl₄ [hafnium tetrachloride] on bare Pt(111)", "notation": "A star marks what is bound to the surface.", "series": [{"series": "Selective deposition: HfCl₄ [hafnium tetrachloride] on each surface", "what_changes": "the surface"}, {"series": "Selective deposition: each precursor on bare Pt(111)", "what_changes": "the precursor"}], "method": {"slab": "The slab was cut from the bulk crystal, with 4 atomic layers. The lowest 2 are held at the bulk's places. For this record DFT relaxed all but the 32 held atoms of the slab's 64 (Pt₆₄), in a periodic cell of 11.10 by 11.10 Å at 120° (1.07 nm²) that is 25 Å high.", "dft": "Plane-wave PAW DFT, with a cutoff of 570 eV (around which the plane waves fade out), a 3×3 mesh of k-points centred on Γ, Gaussian smearing of 0.2 eV and a dipole correction. Each gas is one molecule in a box, at the same cutoff. Structures were converged on r²SCAN+rVV10's own forces, to 0.03 eV/Å unless a doubt says otherwise, by our optimiser, in which a learned potential only chooses the next point. Each energy is then a single point with a search for lower electronic states, magnetic ones included. The values in optB88-vdW, rev-vdW-DF2 and RPBE are such single points on r²SCAN+rVV10's structures, and not those methods' own minima or saddles. RPBE has no dispersion term, so can put a state that dispersion binds, as it does a large adsorbed molecule, far too high.", "search_for_poses": "Poses of the whole molecule were proposed by the learned potential PET-MAD-S 1.6.0 and another learned potential, from 208 starts and by brief heating. DFT relaxed 6 of the lowest. The bound state is the lowest that stayed whole, of those and of the reactions' own starts, and a lower one may exist.", "search_for_reactions": "The sorts of reaction were chosen by rule, from the molecule's groups and the face's sites. Each was searched with the potential PET-MAD (PET-MAD-S 1.6, learned from r²SCAN without spin), with D3(BJ) added, from many docked starts at a few sites of each kind and from the lowest poses, by climbing from half-made bonds and by driving them. DFT followed the likeliest paths of the likeliest sorts, going by their tops and by how firmly their products are held. A product is its own path's, and a lower one may lie at another site. A saddle has a negative curvature in DFT, and was followed down on both sides. No barrier was searched for between the gas, the bound state and a path's own start. A lower path, or another reaction altogether, may exist.", "warnings": "The optimiser's points go through the program's interface for dynamics, which can warn of a trajectory's energy whenever the search jumps to an unrelated structure. A real change of electronic state at a given structure shows against its single point, and is then listed as a doubt.", "states": "All of these are r²SCAN+rVV10's, unless a key names another method. An atom's number is its place in the cell, and a bonded neighbour is any atom within about 1.3 times the sum of the covalent radii, which at a saddle can be a mere contact. Energies count from the surface before the step, with any arriving gas far away. An imaginary wavenumber is from DFT's curvature along a direction that the optimiser's model gave, so its size is a lower limit. Where a molecule has no bound empty level, its LUMO is a state of its box. A d band's centre is taken from 10 eV below the Fermi level to 5 eV above. The dipole is the whole cell's, and is positive where its positive end is on top. Lists of vibrations hold the other atoms still, and so can give a smaller imaginary one. Positions are those of the molecule and the atoms that hold it, with the vacuum along +z."}, "known_errors": ["This method's transition states missed our check against measurements: r²SCAN+rVV10 put 18 of 19, mostly of small molecules on silicon and metals, lower against the gas than experiments do, and was off by 0.38 eV on average (76% of their mean size, or 3.7 decades in a rate at 250 °C), and rev-vdW-DF2 by 0.30 eV (59%). A second check judged r²SCAN+rVV10's mean errors by pass marks that we fixed beforehand. Its measurements are mostly of small molecules, and its desorptions mostly of weakly bound ones, near 200 K. The 55 free-energy barriers to desorption from metals were 22% off, mostly too high, which passes, but is no better than guessing one value for all (rev-vdW-DF2 was 30% off, mostly too low, and misses). Without Au and Ag r²SCAN+rVV10's error is 32%, which would miss. The 31 on bare oxides and graphite were 18% off, which passes (rev-vdW-DF2 was 29% off, and misses). The 20 prefactors of desorption were 1.5 decades off, mostly too high, which only just passes, but is no better than guessing one value for all. The 16 free-energy barriers to a first reaction on metals were 26% off, mostly too low, which misses (rev-vdW-DF2 was 26% off, mostly too low, and misses). The 14 free-energy barriers to a layer's decomposition on metals were 51% off, mostly too high, which misses, and is no better than guessing one value for all (rev-vdW-DF2 was 50% off, and misses). The worst was four times too high, in a perfect layer that left its fragments no free site, and 3 more layers gave no value. The 10 chances that a precursor reacts at a collision were 4.2 decades off, too high in 8, which misses, and is no better than guessing one value for all (rev-vdW-DF2 was 4.0 decades off, too high in 8, and misses). About half of those references are our estimates from the dose that saturates a face, whereas the calculation is for its best site. The 12 chances that H₂ or CH₄ reacts at a collision with a metal were 1.6 decades off, too high in 12, which passes (rev-vdW-DF2 was 1.0 decades off, too high in 10, and passes). The 43 full layers' densities were 27% off, which misses. On metals the outcome was right for 42 of 43 molecules that react on heating, and 18 of 27 that leave whole, which misses. Another 5 of its slowest cases hadn't ended. No rate was checked for a precursor of Mo, Ru or Hf, on a native oxide, or for any precursor on a layer.", "In r²SCAN+rVV10, 39 bound states moved by 0.02 eV on average (1% of the binding), and by 0.2 eV at most. The tops of 34 fastest reactions moved by 0.11 eV (11% of the barrier): four were lower by 0.1 to 0.5 eV, and three were higher, the worst by 0.8 and 1.2 eV. Once a slower reaction's top fell by 0.5 eV, which made it the fastest. Both searches share their potentials and their rules for sites, so they can miss the same path.", "Outside the rates, energies are electronic ones, extrapolated to no smearing, with no zero-point, thermal or entropy terms and no spin–orbit coupling. They hold for this slab and coverage, and the slab's size wasn't varied for this case.", "The face is one ideal slab, without steps, defects or impurities other than any that its description names, and it carries one such molecule in each cell.", "These are calculated steps on ideal slabs, and no forecast of whether or where a film grows, even where the methods agree. A rule that we built on such steps called 22 of 50 published cases of selective deposition rightly (44%), where always saying “no selectivity” gets 25."], "doubts": ["Some of these results are doubtful; see the notes after them."], "binding": {"value": {"quantity": "adsorption energy, which is negative where it binds. With its sign turned it's the barrier to desorption, if none lies in the way of adsorption", "eV": {"r²SCAN+rVV10": -2.01, "optB88-vdW": -1.52, "rev-vdW-DF2": -1.49, "RPBE": 0.28}, "agreement": "The slab's 3 methods with dispersion agree on the sign, and span 0.52 eV, or 26% of r²SCAN+rVV10's value. RPBE, without dispersion, has the opposite sign to r²SCAN+rVV10."}, "relaxed_poses_above_the_lowest_in_r²SCAN+rVV10_eV": "0.00, 0.01, 0.02, 0.15, 0.20, 0.35. These are the relaxations' own energies, before any search for a lower magnetic state.", "held_by": "4 bonds between its Hf and the face's Pt and 3 bonds between its Cl and the face's Pt", "shortest_distances_Å": {"its Hf to the face's Pt": 2.53, "its Cl to the face's Pt": 2.42}, "its_most_stretched_bond": "Hf–Cl, by 9%", "states": {"the surface alone": {"bonded_neighbours_Å": {"Pt49": "9 Pt at 2.78 to 2.79", "Pt52": "9 Pt at 2.77 to 2.79"}, "bader_charges_e": {"Pt49": -0.05, "Pt52": -0.05}, "work_function_eV": 5.82, "d_band_centres_from_the_fermi_level_eV": {"Pt49": -2.43, "Pt52": -2.43}, "dipole_e_Å": 0.0}, "the free molecule": {"bonded_neighbours_Å": {"Hf65": "Cl69 2.30, Cl68 2.30, Cl66 2.30, Cl67 2.30"}, "bader_charges_e": {"Hf65": 2.39}, "homo_lumo_gap_eV": {"r²SCAN+rVV10": 5.88}}, "the bound molecule": {"bonded_neighbours_Å": {"Pt49": "Cl66 2.55, 9 Pt at 2.75 to 2.93, Hf65 2.95", "Pt52": "Hf65 2.53, 9 Pt at 2.71 to 2.93", "Hf65": "Cl69 2.33, Cl66 2.45, Cl67 2.51, Cl68 2.51, Pt52 2.53, Pt49 2.95, Pt64 3.34, Pt53 3.37"}, "bader_charges_e": {"Pt49": -0.07, "Pt52": -0.4, "Hf65": 2.29, "sum over the atoms from the gas": 0.16}, "work_function_eV": 5.87, "dipole_e_Å": -0.03}}, "vibrations": {"method": "r²SCAN+rVV10, harmonic, with imaginary wavenumbers written as negative", "moving_atoms": "Cl4Hf", "zero_point_energy_less_the_reactants_eV": 0.02, "wavenumbers_per_cm": [367, 297, 260, 253, 209, 195, 146, 140, 117, 97, 89, 56, 54, 37, 30]}, "positions_Å": "Pt49 -0.04 6.51 12.90; Pt52 1.42 3.97 12.86; Pt53 2.80 6.45 12.89; Pt64 -1.42 4.02 12.90; Hf65 0.89 4.86 15.16; Cl66 -0.32 6.98 15.38; Cl67 -1.38 3.79 15.31; Cl68 2.96 6.27 15.31; Cl69 1.67 3.51 16.89"}, "reactions": [{"sort": "scission of its Hf–Cl bond", "equation": "HfCl₄ → HfCl₃* + Cl*", "reacting_bonds": {"where_the_path's_search_began": "with only the ligand brought to a Pt atom bonded to nine Pt", "bonds_to_break": ["Hf65–Cl66"], "pairs_that_the_search_drew_together": ["Cl66–Pt49"]}, "outcome": "One saddle was found on the path.", "doubts": ["Some of these results are doubtful; see the notes after them."], "values": [{"quantity": "barrier, from the bound molecule to the highest saddle", "eV": {"r²SCAN+rVV10": 0.32, "optB88-vdW": 0.29, "rev-vdW-DF2": 0.29, "RPBE": 0.23}, "agreement": "The slab's 3 methods with dispersion span 0.03 eV, or 9% of r²SCAN+rVV10's value."}, {"quantity": "energy of the highest saddle, from the reactants apart", "eV": {"r²SCAN+rVV10": -1.68, "optB88-vdW": -1.23, "rev-vdW-DF2": -1.2, "RPBE": 0.51}, "agreement": "The slab's 3 methods with dispersion agree on the sign, and span 0.48 eV, or 29% of r²SCAN+rVV10's value. RPBE, without dispersion, has the opposite sign to r²SCAN+rVV10."}, {"quantity": "reaction energy with all the products on the surface, from the reactants apart", "eV": {"r²SCAN+rVV10": -1.99, "optB88-vdW": -1.47, "rev-vdW-DF2": -1.45, "RPBE": 0.31}, "agreement": "The slab's 3 methods with dispersion agree on the sign, and span 0.54 eV, or 27% of r²SCAN+rVV10's value. RPBE, without dispersion, has the opposite sign to r²SCAN+rVV10."}], "states": [{"state": "the path's start", "is": "a minimum", "energy_eV": -2.0, "lengths_Å": {"Hf65–Cl66": 2.53, "Cl66–Pt49": 3.7}, "bonded_neighbours_Å": {"Pt49": "Hf65 2.66, 9 Pt at 2.75 to 2.84", "Hf65": "Cl67 2.33, Cl69 2.36, Cl66 2.53, Cl68 2.53, Pt49 2.66, Pt52 2.85, Pt53 3.37, Pt64 3.37", "Cl66": "Pt53 2.39, Hf65 2.53"}, "bader_charges_e": {"Pt49": -0.34, "Hf65": 2.33, "Cl66": -0.48, "sum over the atoms from the gas": 0.17}, "work_function_eV": 6.18, "dipole_e_Å": -0.21, "other_bonds_since_the_reactants": "Pt49–Hf65, Pt52–Hf65, Pt53–Hf65, Pt53–Cl66, Pt64–Hf65 and Pt64–Cl68 formed"}, {"state": "the saddle", "is": "a saddle", "energy_eV": -1.68, "lengths_Å": {"Hf65–Cl66": 3.19, "Cl66–Pt49": 3.4}, "imaginary_wavenumber_per_cm": 62, "bonded_neighbours_Å": {"Pt49": "Hf65 2.60, 9 Pt at 2.76 to 2.85", "Hf65": "Cl67 2.33, Cl69 2.33, Cl68 2.40, Pt49 2.60, Pt52 2.86, Pt64 3.12", "Cl66": "Pt53 2.45, Pt54 2.46"}, "bader_charges_e": {"Pt49": -0.34, "Hf65": 2.29, "Cl66": -0.38, "sum over the atoms from the gas": 0.19}, "work_function_eV": 6.02, "dipole_e_Å": -0.12, "other_bonds_since_the_reactants": "Pt52–Hf65, Pt53–Cl66, Pt54–Cl66, Pt64–Hf65 and Pt64–Cl68 formed"}, {"state": "the path's end", "is": "a minimum", "energy_eV": -1.99, "lengths_Å": {"Hf65–Cl66": 5.43, "Cl66–Pt49": 3.69}, "bonded_neighbours_Å": {"Pt49": "Cl67 2.64, 9 Pt at 2.75 to 2.84", "Hf65": "Cl69 2.33, Cl68 2.34, Cl67 2.44, Pt52 2.74, Pt64 2.75, Pt63 2.77", "Cl66": "Pt58 2.45, Pt54 2.45, Pt53 2.48"}, "bader_charges_e": {"Pt49": 0.05, "Hf65": 2.27, "Cl66": -0.3, "sum over the atoms from the gas": 0.2}, "work_function_eV": 5.97, "dipole_e_Å": -0.09, "other_bonds_since_the_reactants": "Pt49–Cl67, Pt52–Hf65, Pt53–Cl66, Pt54–Cl66, Pt58–Cl66, Pt63–Hf65 and Pt64–Hf65 formed"}], "vibrations_at_its_top": {"method": "r²SCAN+rVV10, harmonic, with imaginary wavenumbers written as negative", "moving_atoms": "Cl4Hf", "zero_point_energy_less_the_reactants_eV": 0.0, "wavenumbers_per_cm": [362, 358, 309, 223, 157, 126, 123, 103, 98, 80, 59, 40, 36, 24, -56]}, "positions_Å": {"the saddle": "Pt49 -0.07 6.41 12.78; Pt52 1.35 3.95 12.88; Pt53 2.75 6.31 12.83; Pt54 1.28 8.83 12.83; Pt64 -1.45 3.97 12.91; Hf65 0.27 5.34 15.13; Cl66 2.33 7.74 14.78; Cl67 -0.70 7.03 16.40; Cl68 -1.46 3.71 15.44; Cl69 2.09 4.48 16.29", "the path's end": "Pt49 -0.06 6.39 12.85; Pt52 1.40 3.96 12.81; Pt53 2.78 6.29 12.78; Pt54 1.27 8.88 12.80; Pt58 4.27 8.90 12.80; Pt63 0.02 1.65 12.95; Pt64 -1.43 4.00 12.80; Hf65 -0.01 3.41 15.09; Cl66 2.78 8.04 14.54; Cl67 -0.06 5.82 15.43; Cl68 -1.89 2.54 16.18; Cl69 1.85 2.66 16.27"}, "notes_on_the_results": {"doubts": ["The program warned of the electronic state or energy of the surface before the step (unconfirmed nonmagnetic state).", "The program warned of the electronic state or energy of the path's start (unconfirmed nonmagnetic state).", "The program warned of the electronic state or energy of the saddle (unconfirmed nonmagnetic state).", "The program warned of the electronic state or energy of the path's end (unconfirmed nonmagnetic state)."]}}], "rates": {"about": "Rates are by transition-state theory, from each named method's energies on r²SCAN+rVV10's structures, with a value for each temperature. The spread is the range of the methods' logarithms. rev-vdW-DF2 and optB88-vdW are close kin, so their agreement shows little. Gases are ideal, with their translation, rigid rotation, symmetry number and spin. Calculated vibrations are r²SCAN+rVV10's harmonic ones, of the whole molecule and of the surface's light atoms that it engages. A small imaginary one counts as real, and any under 50 cm⁻¹ is raised to that. Every site is taken to cover 0.2 nm², to match the calculated one, to ignore its neighbours and to trap each molecule that strikes it while it's empty. Desorption follows from that by detailed balance. “At once” marks a constant over kT/h, about 10¹³ s⁻¹, where this theory fails and no spread is given. A reaction's rate is how fast an unreacted site is converted for good, if that were its only reaction. A product can fall back until its by-product leaves, or until a further step uses it up, which is assumed to take a second. Only the time that a site spends unreacted is counted, so a rate can exceed that step's. The rate includes the wait for a molecule, so it can't exceed the collisions, and methods that all reach that limit may still differ on the barrier. Tunnelling, other conformers and a weakly bound molecule's free gliding are left out, so the spread isn't the whole error. These are single steps on an ideal face, and not rates of growth.", "celsius": [150, 250, 350, 450], "gas_pressure_Pa": 10, "log10_collisions_with_a_site_per_second": [4.2, 4.1, 4.1, 4.0], "the_whole_molecule": {"vibrations": "calculated", "entropy_of_adsorption_J_per_mol_K_at_250_C_and_1_bar": -176, "desorption": {"log10_prefactor_per_second_at_250_C": 17.1, "arrhenius_activation_energy_eV_at_250_C": {"r²SCAN+rVV10": 1.9, "rev-vdW-DF2": 1.39, "optB88-vdW": 1.41}, "log10_rate_constant_per_second": {"r²SCAN+rVV10": [-5.6, -1.2, 1.7, 3.8], "rev-vdW-DF2": [0.6, 3.7, 5.9, 7.4], "optB88-vdW": [0.3, 3.5, 5.7, 7.2], "spread": [6.2, 4.9, 4.2, 3.6]}}, "log10_share_of_sites_taken_if_it_did_not_react": {"r²SCAN+rVV10": [0.0, 0.0, 0.0, -0.2], "rev-vdW-DF2": [0.0, -0.2, -1.8, -3.3], "optB88-vdW": [0.0, -0.1, -1.6, -3.2], "spread": [0.0, 0.2, 1.8, 3.1]}}, "reactions": [{"equation": "HfCl₄ → HfCl₃* + Cl*", "note": "By r²SCAN+rVV10 at 150 °C its product mostly falls back, so its rate rests on the assumed further step, and would be higher if that is quicker, as when its parts move apart on the metal or one of them desorbs.", "vibrations": "calculated", "over_its_transition_state_from_the_bound_molecule": {"log10_prefactor_per_second_at_250_C": 13.0, "arrhenius_activation_energy_eV_at_250_C": {"r²SCAN+rVV10": 0.32, "rev-vdW-DF2": 0.29, "optB88-vdW": 0.29}, "log10_rate_constant_per_second": {"r²SCAN+rVV10": [9.2, 9.9, 10.4, 10.8], "rev-vdW-DF2": [9.6, 10.2, 10.7, 11.0], "optB88-vdW": [9.6, 10.2, 10.7, 11.0], "spread": [0.4, 0.3, 0.3, 0.2]}}, "log10_reverse_rate_constant_per_second": {"r²SCAN+rVV10": [8.4, 9.1, 9.6, 9.9], "rev-vdW-DF2": [9.1, 9.7, 10.1, 10.4], "optB88-vdW": [9.2, 9.8, 10.2, 10.4], "spread": [0.8, 0.7, 0.6, 0.5]}, "log10_rate_of_first_reaching_its_product_per_site_per_second": {"r²SCAN+rVV10": [4.2, 4.1, 4.1, 4.0], "rev-vdW-DF2": [4.2, 4.1, 4.1, 4.0], "optB88-vdW": [4.2, 4.1, 4.1, 4.0], "spread": [0.0, 0.0, 0.0, 0.0]}, "log10_rate_per_site_per_second": {"r²SCAN+rVV10": [0.8, 0.8, 0.8, 0.6], "rev-vdW-DF2": [0.4, 0.4, -1.2, -2.7], "optB88-vdW": [0.3, 0.4, -1.1, -2.6], "spread": [0.5, 0.4, 2.0, 3.3]}}]}, "notes_on_the_results": {"doubts": ["The program warned of the electronic state or energy of the surface alone (unconfirmed nonmagnetic state).", "The program warned of the electronic state or energy of the bound molecule (unconfirmed nonmagnetic state)."]}, "run_times": ["placing of the adsorbate's starts, by geometry alone: 2 s on 4 vCPUs (AMD EPYC).", "relaxations with a learned potential, and not DFT, 2 runs (69 atoms): 2 to 17 s each on one shared H100.", "anneals by molecular dynamics, and relaxations with a learned potential, and not DFT, 2 runs (69 atoms): 44 to 84 s each on one shared H100.", "search for poses with the learned potential PET-MAD-S 1.6.0 and D3 (69 atoms): 864 s on 16 vCPUs (AMD EPYC).", "r²SCAN+rVV10 relaxation, with the learned potential PET-MAD choosing the steps, 7 runs (64 to 69 atoms): 113 to 245 s each on 16 vCPUs (AMD EPYC, Intel Xeon).", "r²SCAN+rVV10 single point, with a search for lower electronic states, 5 runs (64 to 69 atoms): 1,273 to 4,901 s each on 16 vCPUs (AMD EPYC, Intel Xeon).", "r²SCAN+rVV10 relaxation of a molecule in the DFT code, with the learned potential PET-MAD choosing the steps (5 atoms): 39 s on 8 vCPUs (AMD EPYC).", "r²SCAN+rVV10 single point of a molecule in the DFT code, with a search for lower electronic states (5 atoms): 42 s on 8 vCPUs (AMD EPYC).", "search for the step's paths with the learned potential PET-MAD and D3(BJ) (69 atoms): 3,061 s on 16 vCPUs (AMD EPYC).", "r²SCAN+rVV10 search for saddles and their ends in the DFT code, with the learned potential PET-MAD choosing the steps (69 atoms): 3,827 s on 16 vCPUs (AMD EPYC).", "rev-vdW-DF2 single point of a molecule in the DFT code, with a search for lower electronic states (5 atoms): 55 s on 8 vCPUs (Intel Xeon).", "optB88-vdW single point of a molecule in the DFT code, with a search for lower electronic states (5 atoms): 61 s on 8 vCPUs (Intel Xeon).", "RPBE single point of a molecule in the DFT code, with a search for lower electronic states (5 atoms): 10 s on 8 vCPUs (AMD EPYC).", "rev-vdW-DF2 single point, with a search for lower electronic states, 2 runs (64 to 69 atoms): 296 to 384 s each on 16 vCPUs (AMD EPYC).", "optB88-vdW single point, with a search for lower electronic states, 2 runs (64 to 69 atoms): 306 to 1,235 s each on 16 vCPUs (AMD EPYC, Intel Xeon).", "RPBE single point, with a search for lower electronic states, 2 runs (64 to 69 atoms): 272 to 1,125 s each on 16 vCPUs (AMD EPYC, Intel Xeon).", "rev-vdW-DF2 single points on 3 structures in the DFT code, with a search for lower electronic states (69 atoms): 4,429 s on 16 vCPUs (Intel Xeon).", "optB88-vdW single points on 3 structures in the DFT code, with a search for lower electronic states (69 atoms): 1,096 s on 16 vCPUs (AMD EPYC).", "RPBE single points on 3 structures in the DFT code, with a search for lower electronic states (69 atoms): 1,862 s on 16 vCPUs (Intel Xeon).", "r²SCAN+rVV10 force constants by finite differences in the DFT code, 3 runs (69 atoms): 1,040 to 3,283 s each on 16 vCPUs (AMD EPYC, Intel Xeon).", "r²SCAN+rVV10 force constants by finite differences in the DFT code (5 atoms): 237 s on 8 vCPUs (Intel Xeon)."]}